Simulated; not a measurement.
{"formula": "FeB", "space_group": "Cmcm", "property": "barrier to an atom's migration", "of": {"atom": "B", "mechanism": "interstitial", "path": "the easiest that leads in all three directions"}, "method": {"name": "r²SCAN in a supercell, on paths from nudged elastic bands in the learned potential PET-OMat", "program": "The DFT code, with UPET 0.3.1 and ASE 3.30 for the paths", "known_error": ""}, "notes": ["The barrier is the least energy, above the lowest form of one isolated interstitial, at which the hops that were found join into one network in three directions. The energy to make the interstitial, its binding to other defects, and zero-point motion are left out.", "The supercell has 64 atoms and repeats every 8.2 Å, with the crystal's lattice held. The interstitial is neutral, since the crystal is a metal.", "The potential's own figures and the hops' lengths come from structures that the learned potential PET-OMat relaxed and DFT didn't. The potential was trained on PBE.", "The limiting hop is that of DFT's path, and needn't be the one that sets the potential's own barrier.", "The search follows a limited number of forms and hops, and can miss a lower path.", "Fixed settings of the search for hops, unless a run says otherwise: BFGS relaxes the defect's forms to 0.015 eV/Å or for 150 steps, whichever comes first. Each hop is first relaxed halfway along, in up to 5 of the roomiest ways past the atoms in between. Only hops that may bear on a barrier, and a few more, get a band, by one of those ways. Another way gets one only if its middle lies below that band's top, so a lower way can be missed. A band starts with 5 to 9 images between its ends, and has springs of 1 eV/Å² and the improved tangent. FIRE moves it to 0.3 eV/Å or for 25 steps, and then, with its top image climbing and looser limits for the others, to 0.04 eV/Å or for 80 steps. A band that passes a resting place is split there. A top image that hasn't settled is then moved on its own, by BFGS. A hop is given up if its ends relax to other places, if over 0.12 eV/Å is left on its top image, or if an atom jumps over 2.2 Å between images. In a larger cell BFGS relaxes each form and saddle to 0.01 eV/Å or for 110 steps, with a saddle kept from moving along its unstable mode, or along its band if none is found. It counts as lost there if its fastest atom's distance to one of its 4 nearest neighbours changes by over 0.3 Å. Any band still running 120 minutes into the search is stopped, and so is any relaxation at 180 minutes.", "Fixed settings of the denser bands in PET-OMat: up to 12 hops that still have no saddle, and may decide the easiest path or the barrier that was asked for, get such bands from two starts, and keep the lower. Those have 7 to 35 images between their ends, whatever number the run has set, and springs of 5 eV/Å². FIRE moves them whole for up to 250 steps, and only then do their top images climb, by BFGS. They are given up 220 minutes into the search, and in this potential the search's other two limits on time are 180 minutes longer than usual.", "Fixed settings of DFT's correction of a hop: it takes up to 10 quasi-Newton steps, which start from the potential's force constants and move no atom over 0.2 Å. They end once the next is predicted to change the energy by under 0.02 eV, or 0.06 after the last that is allowed, and that change is added. A saddle whose first forces reach 0.15 eV/Å (rms) is also tested by a step off it, if any step is left.", "The remaining notes are on the crystal's structure and ground state.", "r²SCAN can give a metal moments that are too large, or that the real one lacks, and can choose the wrong order."], "caution": "Some of these results are doubtful; see the notes after them.", "values": {"barrier_in_all_three_directions_eV": 1.95, "hops_calculated_in_DFT": [{"between": "two like interstitial sites", "length_Å": 2.06, "direction": "along ⟨101⟩", "saddle_above_the_lowest_form_eV": 1.83}, {"between": "two like interstitial sites", "atoms_move_in_step": false, "atoms_move_by_Å": [3.81, 2.05], "saddle_above_the_lowest_form_eV": 1.95}, {"between": "two like interstitial sites", "length_Å": 3.98, "direction": "along ⟨011⟩", "saddle_above_the_lowest_form_eV": 2.02}, {"between": "two like interstitial sites", "atoms_move_by_Å": [2.45, 2.05], "saddle_above_the_lowest_form_eV": 2.05}, {"between": "two like interstitial sites", "atoms_move_by_Å": [2.45, 1.98], "saddle_above_the_lowest_form_eV": 2.07}], "neighbours_of_the_atom_that_moves_farthest": {"at_the_limiting_saddle": "1 B at 1.58 Å and 3 Fe at 1.70 to 1.95 Å", "nearest_other_atom_there": "Fe at 2.29 Å", "nearest_B_there_had_they_not_moved": "1.16 Å"}, "by_the_learned_potential_alone": {"barrier_in_all_three_directions_without_size_correction_eV": 1.98, "energies_along_the_limiting_hop_without_size_correction_eV": [0.0, 0.26, 1.37, 2.23, 2.13, 1.37, 0.97, 2.22, 1.34, 0.21, 0.0], "limiting_hop_bows_by_Å": 1.4}}, "structure": {"cell": {"a": 2.905, "b": 7.593, "c": 2.922}, "sites": [["Fe", "4c", 0, 0.1457, 0.25], ["B", "4c", 0, 0.4336, 0.25]], "relaxed_in": "r²SCAN", "starting_structure": "a calculated one from the Materials Project"}, "ground_state": {"method": "r²SCAN", "program": "dft", "energy_above_hull_meV_per_atom": 0, "magnetic_order": "ferromagnetic"}, "notes_on_the_results": {"notes": ["As the potential relaxes it in this supercell, without DFT, the interstitial is at (0.00, 0.24, 0.75), with 4 Fe at 1.88 Å and 4 B at 1.89 to 1.95 Å.", "The barrier isn't corrected for the strain between the defect and its periodic copies, which is often worth 0.1 eV. The potential's correction, from a cell of 320 atoms (15.1 Å), wasn't applied, since not every form and saddle could be followed into that cell.", "In the potential, and before any correction for the cell's size, the limiting hop has a resting place on the way, 1.26 eV below the saddle.", "The supercell's net moment is 58.6 μB with the interstitial at rest, and 59.0 at the saddle. Each was started from one pattern of spins, and other states of the spins or orbitals, which weren't searched, could shift the barrier.", "On the potential's interstitial and saddle, r²SCAN found forces of 0.20 eV/Å (rms). Relaxing them in r²SCAN moved atoms by up to 0.27 Å. That took 1 step for the interstitial and 10 steps for the saddle.", "Of 22 candidate hops, the potential has a finished band for 21. The search dropped 1 of the 22 beforehand, for lying over about 5 eV halfway or for sliding to another resting place. With no correction for the cell's size, it has the limiting hop's top at 2.23 eV. The lowest hops that this calculation left to the potential are one in which 2 atoms move together, by 1.98 and 1.98 Å, with its top at 1.75 eV; one of 2.92 Å along c, at 2.17 eV; one in which 2 atoms move together, by 2.05 and 2.05 Å, at 2.20 eV.", "The easiest path, which crosses the crystal along a, takes 1.28 eV with a size correction, by a calculation that rests partly on structures which only the potential relaxed.", "The saddle that limits the potential's easiest path in the larger cell lies there at 1.59 eV, against 1.75 eV in the supercell, so the cell's size may matter more than usual. PET-OMat takes no spins as input, and learned mostly from parallel ones.", "In the supercell the potential has 1.75 eV for the saddle that limits its own easiest path, and on the same structures, with no atom moved, a second potential, MACE-MPA-0, has 1.39 eV."]}, "run_times": {"this_property": ["The learned potential PET-OMat, relaxations and nudged elastic bands for an interstitial's hops, then single points of the smaller cell in MACE-MPA-0 (65 atoms, at least 21 paths, minima and saddles relaxed again with 321 atoms): 2.0 h on 16 vCPUs (AMD EPYC).", "The learned potential PET-OMat, finite-difference Hessian to precondition DFT's steps, 6 runs (65 atoms): 25 to 66 s each on 4 vCPUs, summing to 4.4 min.", "r²SCAN single point, 26 runs (65 atoms, 5×5×5 k-mesh, spin-polarised): 2.1 to 6.9 min each on 16 vCPUs, summing to 1.8 h.", "Together these used 60 vCPU-hours."]}}